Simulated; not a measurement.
{"formula": "HfGeTe4", "space_group": "Cmc2_1", "property": "Raman spectrum", "method": {"name": "harmonic modes at Γ, from force constants by displacements in r²SCAN+rVV10, and Born charges and Raman tensors by perturbation theory in r²SCAN, with Placzek's formula for a powder's areas at 532 nm and 300 K, off resonance", "program": "The DFT code, with our own scripts for the modes, their symmetries and their areas", "known_error": "In our tests on 40 insulators, half of 110 measured Raman lines were met within 1.4%, and nine in ten within 7%."}, "notes": ["Strongest means of largest area. Widths aren't calculated, and a narrow line may stand taller.", "Only a few kinds of bond are examined in naming a mode's motion, so it may also stretch others.", "Polar modes are given at their transverse frequencies, with only the Raman area that is scattered within about 15 cm⁻¹ of those. Their longitudinal and oblique waves scatter at other frequencies, and are left out of the lines, the total and the shares.", "Stability away from Γ wasn't calculated.", "The values leave out spin–orbit coupling.", "The remaining notes are on the crystal's structure and ground state.", "With spin–orbit coupling a gap in r²SCAN+rVV10 is usually too narrow, so it needn't be nearer the real one than the gap without."], "caution": "Some of these results are doubtful; see the notes after them.", "values": {"lines_allowed_by_symmetry": 33, "strongest_line_cm-1": null, "strongest_line_percent_of_area": null, "strongest_line_efficiency_1e-9_per_cm_per_sr": null, "total_efficiency_1e-9_per_cm_per_sr": null, "lines": [{"frequency_cm-1": 41, "symmetry": "A2", "area_percent_of_strongest": null, "kinetic_energy_and_motion": "Te 70%, Hf 29%"}, {"frequency_cm-1": 42, "symmetry": "A1", "area_percent_of_strongest": null, "kinetic_energy_and_motion": "Te 76%"}, {"frequency_cm-1": 49, "symmetry": "A2", "area_percent_of_strongest": null, "kinetic_energy_and_motion": "Te 84%, Ge 16%"}, {"frequency_cm-1": 55, "symmetry": "A1", "area_percent_of_strongest": null, "kinetic_energy_and_motion": "Te 74%, Hf 19%"}, {"frequency_cm-1": 58, "symmetry": "B2", "area_percent_of_strongest": null, "kinetic_energy_and_motion": "Te 91%"}, {"frequency_cm-1": 61, "symmetry": "B1", "area_percent_of_strongest": null, "kinetic_energy_and_motion": "Te 98%"}, {"frequency_cm-1": 72, "symmetry": "B2", "area_percent_of_strongest": null, "kinetic_energy_and_motion": "Te 74%, Hf 24%"}, {"frequency_cm-1": 75, "symmetry": "A2", "area_percent_of_strongest": null, "kinetic_energy_and_motion": "Te 82%, Ge 18%"}, {"frequency_cm-1": 78, "symmetry": "B1", "area_percent_of_strongest": null, "kinetic_energy_and_motion": "Te 70%, Ge 24%"}, {"frequency_cm-1": 83, "symmetry": "B2", "area_percent_of_strongest": null, "kinetic_energy_and_motion": "Te 72%, Ge 19%"}, {"frequency_cm-1": 86, "symmetry": "A1", "area_percent_of_strongest": null, "kinetic_energy_and_motion": "Te 76%"}, {"frequency_cm-1": 90, "symmetry": "A1", "area_percent_of_strongest": null, "kinetic_energy_and_motion": "Te 93%"}, {"frequency_cm-1": 90, "symmetry": "A2", "area_percent_of_strongest": null, "kinetic_energy_and_motion": "Te 97%"}, {"frequency_cm-1": 90, "symmetry": "B1", "area_percent_of_strongest": null, "kinetic_energy_and_motion": "Te 98%"}, {"frequency_cm-1": 100, "symmetry": "B2", "area_percent_of_strongest": null, "kinetic_energy_and_motion": "Te 91%"}, {"frequency_cm-1": 104, "symmetry": "A1", "area_percent_of_strongest": null, "kinetic_energy_and_motion": "Te 88%"}, {"frequency_cm-1": 113, "symmetry": "B2", "area_percent_of_strongest": null, "kinetic_energy_and_motion": "Te 82%, Ge 15%"}, {"frequency_cm-1": 117, "symmetry": "B2", "area_percent_of_strongest": null, "kinetic_energy_and_motion": "Te 87%"}, {"frequency_cm-1": 120, "symmetry": "A1", "area_percent_of_strongest": null, "kinetic_energy_and_motion": "Te 93%"}, {"frequency_cm-1": 129, "symmetry": "B1", "area_percent_of_strongest": null, "kinetic_energy_and_motion": "Hf 69%, Te 30%"}, {"frequency_cm-1": 129, "symmetry": "A2", "area_percent_of_strongest": null, "kinetic_energy_and_motion": "Hf 70%, Te 30%"}, {"frequency_cm-1": 143, "symmetry": "A1", "area_percent_of_strongest": null, "kinetic_energy_and_motion": "Hf 55%, Te 44%"}, {"frequency_cm-1": 150, "symmetry": "B2", "area_percent_of_strongest": null, "kinetic_energy_and_motion": "Hf 58%, Te 41%"}, {"frequency_cm-1": 152, "symmetry": "B2", "area_percent_of_strongest": null, "kinetic_energy_and_motion": "Te 51%, Hf 46%"}, {"frequency_cm-1": 153, "symmetry": "A1", "area_percent_of_strongest": null, "kinetic_energy_and_motion": "Hf 55%, Te 44%"}, {"frequency_cm-1": 177, "symmetry": "A2", "area_percent_of_strongest": null, "kinetic_energy_and_motion": "Ge 62%, Te 38%; stretches Ge–Te"}, {"frequency_cm-1": 177, "symmetry": "B1", "area_percent_of_strongest": null, "kinetic_energy_and_motion": "Ge 63%, Te 37%; stretches Ge–Te"}, {"frequency_cm-1": 183, "symmetry": "A1", "area_percent_of_strongest": null, "kinetic_energy_and_motion": "Ge 65%, Te 34%; stretches Ge–Te"}, {"frequency_cm-1": 192, "symmetry": "B2", "area_percent_of_strongest": null, "kinetic_energy_and_motion": "Ge 62%, Te 32%; stretches Ge–Te"}, {"frequency_cm-1": 206, "symmetry": "A1", "area_percent_of_strongest": null, "kinetic_energy_and_motion": "Te 89%; stretches Te–Te"}, {"frequency_cm-1": 208, "symmetry": "B2", "area_percent_of_strongest": null, "kinetic_energy_and_motion": "Te 90%; stretches Te–Te"}, {"frequency_cm-1": 228, "symmetry": "B2", "area_percent_of_strongest": null, "kinetic_energy_and_motion": "Ge 74%, Te 21%; stretches Ge–Te"}, {"frequency_cm-1": 229, "symmetry": "A1", "area_percent_of_strongest": null, "kinetic_energy_and_motion": "Ge 72%, Te 22%; stretches Ge–Te"}], "optical_modes_by_where_symmetry_allows_them": {"Raman": "6A2", "Raman and infrared": "11A1 + 5B1 + 11B2"}, "mean_electronic_permittivity": 13.29}, "structure": {"cell": {"a": 3.996, "b": 16.154, "c": 11.028}, "sites": [["Hf", "4a", 0, 0.1531, 0], ["Ge", "4a", 0, 0.2716, 0.1893], ["Te", "4a", 0, 0.1208, 0.7276], ["Te", "4a", 0, 0.2231, 0.4237], ["Te", "4a", 0, 0.3982, 0.6869], ["Te", "4a", 0, 0.4805, 0.4696]], "relaxed_in": "r²SCAN+rVV10", "starting_structure": "a measured one from the Crystallography Open Database"}, "ground_state": {"method": "r²SCAN+rVV10", "program": "dft", "energy_above_hull_meV_per_atom": 0, "magnetic_order": "none"}, "notes_on_the_results": {"notes": ["In r²SCAN+rVV10 the least direct gap is only 0.56 eV, under our limit of 0.7 eV, below which a response of third order depends strongly on the gap, and may not be converged. So the lines' areas are unsettled, and nothing that rests on them counts as a value.", "Its lines under 50 cm⁻¹ aren't counted among the strongest, in the shares or in the efficiencies. They lie close to the laser's own line, and their areas go nearly as the inverse square of an unsure frequency. As calculated, and in percent of the strongest line above 50 cm⁻¹, those areas are 4 at 41, 24 at 42 and 1 at 49 cm⁻¹.", "By the unsettled areas, the line of largest area above 50 cm⁻¹, at 206 cm⁻¹ and of symmetry A1, has an efficiency of 28308 × 10⁻⁹ per cm and steradian, and 20% of the area of all the transverse lines above 50 cm⁻¹. Together, they have 139230 × 10⁻⁹ per cm and steradian.", "In the vibration at 206 cm⁻¹, with the largest move of an atom taken as 0.1 Å, the first-order changes of length include +0.01 to +0.04 Å for Ge–Te (2.68 to 2.70 Å long), −0.19 Å for Te–Te (2.74 Å long) and −0.08 to +0.03 Å for Hf–Te (2.95 to 3.05 Å long, and changing most at 2.96).", "For the three strongest lines above 50 cm⁻¹ by the unsettled areas, the sites with at least 15% of the kinetic energy are: Te4 (46%) and Te3 (42%) in the A1 line at 206 cm⁻¹; Ge (65%) and Te2 (29%) in the A1 line at 183 cm⁻¹; Hf (55%) and Te1 (17%) in the A1 line at 143 cm⁻¹. An element's sites are numbered in the structure's order.", "With a least direct gap of only 0.56 eV in r²SCAN+rVV10, the Raman strengths are rough, and in our test a gap of 1.2 eV gave ZnO the wrong strongest line. They grow fast as a gap narrows, so any error in the gap shows in them, and a laser of 2.33 eV that is near the real gap, or above it, gives other strengths, by resonance.", "The remaining notes are on the crystal's structure and ground state.", "In r²SCAN+rVV10, a gap as narrow as this crystal's is often half the real one, or less."]}, "run_times": {"this_property": ["r²SCAN+rVV10 finite-difference Γ-point phonons with their ground state (12 atoms, 120 k-points): 4.4 min on 16 vCPUs (AMD EPYC).", "r²SCAN DFPT permittivity and Born charges with their ground state (12 atoms, 120 k-points, further k-points of its own for the field's response): 5.6 min on 4 vCPUs (AMD EPYC 9R45).", "r²SCAN DFPT Raman tensors and χ⁽²⁾ with their ground state (12 atoms, 24 k-points, 192-point k-mesh for the density and further k-points of its own for the field's response): 42 min on 16 vCPUs (AMD EPYC).", "Together these used 13 vCPU-hours."]}}